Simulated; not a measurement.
{"formula": "TiO2", "space_group": "P4_2/mnm", "property": "a dopant's or impurity's charge states, levels and formation energy", "of": {"defect": "interstitial P"}, "series": ["Guests between the atoms in TiO2 (P4_2/mnm)", "P between the atoms in different crystals"], "results": {"r²SCAN": {"method": {"name": "r²SCAN supercell at one k-point, searched from several starting structures in PBEsol, with more supplied afterwards, corrected for its size, and set against HSE06's band edges, with the energies of the states that are stable or nearly so from a larger supercell of 192 atoms", "program": "VASP 6.6.1 for the supercells and the alignment of the band edges, and our DFT code for the host's permittivities, gap in HSE06 and competing phases, with our own scripts for the search, the relaxations and the size correction", "known_error": "As it's run here, against 10 measured levels of interstitials (all in Si or Ge), this method was 0.08 eV off on average, or 7% of the gap (18% at worst), where guessing mid-gap is 27% off. Any that it didn't find in the gap (2) count as at its edge. That passed our mark. The tests of the method as it's run here weren't blind: the calculation, and our rules for which values count, were refined after results on those cases had been seen, though nothing was fitted to them. Formation energies were checked only for 8 interstitial 3d metals in Si, and were 0.43 eV (16%) from measured ones on average, and mostly too low.", "formation_energies": "They are VASP's, all lowered by 0.36 eV, which is our DFT code's difference from it on single points at a charge of +5, each with its own elements. That is because VASP's PAW files here are lighter. At a charge of +3 the shifted energy still lies about 0.19 eV below our DFT code's. The codes' difference can change with the guest's valence and bonds, so at another charge most of that shift may not apply."}, "values": {"host_band_gap_in_HSE06_eV": 3.38, "stable_charges": [5, 3, 2], "further_charges_may_be_stable": true, "transition_levels": [{"charges": "+5/+3", "above_valence_band_eV": 3.1, "below_conduction_band_eV": 0.27}, {"charges": "+3/+2", "above_valence_band_eV": null, "below_conduction_band_eV": null}], "formation_energy_with_fermi_level_at_valence_band_top_eV": {"+5": -13.38, "+3": -7.17, "+2": null}, "formation_energy_with_fermi_level_in_mid_gap_eV": -4.94, "growth_for_these_energies": {"favours_the_defect": "most", "chemical_potentials_from_elements_at_0_K_eV": {"P": 0.0}, "in_equilibrium_with": ["elemental P"]}}, "bader_charges": {"method": "Bader's partition of r²SCAN's density in our DFT code, on VASP's structures and spins, in units of e. They are usually much smaller than formal charges.", "by_the_cell's_charge": {"+5": {"guest": 3.9, "nearest_neighbours": [{"element": "O", "count": 4, "mean_charge": -1.49, "in_the_perfect_crystal": -1.19}]}, "+3": {"guest": 2.7, "nearest_neighbours": [{"element": "O", "count": 3, "mean_charge": -1.47, "in_the_perfect_crystal": -1.19}]}}}, "second_code": {"method": "Our DFT code repeated the stable states in r²SCAN as single points on VASP's structures and spins, with its own PAW files and its own energies of the elements. It then searched each for a lower electronic state, with the spin free and the atoms held. The structures, the band edges, any change in a larger supercell and any hydrogen-like estimate are taken from the first calculation, so those aren't checked.", "levels_above_valence_band": {"(+5/+3)": {"VASP_eV": 3.1, "dft_eV": 3.2, "difference_as_percent_of_the_gap": 2.9}}, "formation_energy_from_the_elements_in_mid_gap": {"VASP_eV": -4.57, "dft_eV": -4.93, "difference_as_percent": -7.9}, "search_by_charge": {"+5": "It found no state more than 0.05 eV lower.", "+3": "It found no state more than 0.05 eV lower."}}}, "HSE06": {"method": {"name": "HSE06 supercell at one k-point, with the atoms relaxed from where r²SCAN left them after a search in PBEsol, and from the structures that were supplied afterwards, and corrected for its size, with r²SCAN's changes of energy in a larger supercell of 192 atoms", "program": "Our DFT code, after the semilocal runs in VASP 6.6.1, with our own scripts for the search, the relaxations and the size correction", "known_error": "As it's run here, against 9 measured levels of interstitials (all in Si or Ge), this method was 0.13 eV off on average, or 12% of the gap (28% at worst), where guessing mid-gap is 26% off. Any that it didn't find in the gap (2) count as at its edge. That missed our pass mark, since it lacked over a fifth of the levels. It gave no value for 1 more. The tests of the method as it's run here weren't blind: the calculation, and our rules for which values count, were refined after results on those cases had been seen, though nothing was fitted to them."}, "values": {"host_band_gap_eV": 3.42, "stable_charges": null, "transition_levels": [{"charges": "+5/+4", "rests_on": "a hydrogen-like model with r²SCAN's band mass", "above_valence_band_eV": 3.39, "below_conduction_band_eV": 0.03, "kind": "shallow donor"}, {"charges": "+4/+3", "above_valence_band_eV": 3.4, "below_conduction_band_eV": 0.02}, {"charges": "+3/+2", "above_valence_band_eV": null, "below_conduction_band_eV": null}, {"charges": "+2/+1", "above_valence_band_eV": null, "below_conduction_band_eV": null}, {"charges": "+1/0", "above_valence_band_eV": null, "below_conduction_band_eV": null}]}}, "DD-RSH-CAM": {"method": {"name": "DD-RSH-CAM supercell at one k-point, with the atoms relaxed from where r²SCAN left them after a search in PBEsol, and from the structures that were supplied afterwards, and corrected for its size, with r²SCAN's changes of energy in a larger supercell of 192 atoms", "program": "Our DFT code, after the semilocal runs in VASP 6.6.1, with our own scripts for the search, the relaxations and the size correction", "known_error": "As it's run here, against 9 measured levels of interstitials (all in Si or Ge), this method was 0.23 eV off on average, or 20% of the gap (54% at worst), and mostly too high, where guessing mid-gap is 26% off. Any that it didn't find in the gap (2) count as at its edge. That missed our pass mark, since it lacked over a fifth of the levels. It gave no value for 1 more. The tests of the method as it's run here weren't blind: the calculation, and our rules for which values count, were refined after results on those cases had been seen, though nothing was fitted to them."}, "values": {"host_band_gap_eV": 4.12, "stable_charges": null, "transition_levels": [{"charges": "+5/+4", "above_valence_band_eV": 3.8, "below_conduction_band_eV": 0.32}, {"charges": "+4/+3", "above_valence_band_eV": 3.8, "below_conduction_band_eV": 0.32}, {"charges": "+3/+2", "above_valence_band_eV": null, "below_conduction_band_eV": null}, {"charges": "+2/+1", "above_valence_band_eV": null, "below_conduction_band_eV": null}, {"charges": "+1/0", "above_valence_band_eV": null, "below_conduction_band_eV": null}]}}}, "formation_energy_from_the_elements_in_mid_gap": {"about": "The guest comes from its element at 0 K, and any atom that it replaces returns to its own, so no compound limits their chemical potentials. The Fermi level is in the middle of HSE06's gap, and each method has its own lowest charge there. The elements have r²SCAN's structures and magnetic orders in each method, but for weak moments and moves worth under 0.05 eV, and any change that r²SCAN found in a larger supercell is added in each. Unless it's noted otherwise, the r²SCAN and rev-vdW-DF2 values are VASP's, shifted by our DFT code's difference from it on single points in r²SCAN. The HSE06 value comes from the same code and supercells as its levels, with no dispersion forces. The rev-vdW-DF2 value comes from single points in VASP on r²SCAN's structures and spins, at each charge within 0.5 eV of the lowest in r²SCAN. HSE06's and rev-vdW-DF2's formation energies haven't been checked against measurements. The shift of VASP's values is 0.36 eV downwards.", "r²SCAN": {"program": "VASP, shifted towards our DFT code", "charge": 5, "energy_eV": -4.93}, "HSE06": {"program": "our DFT code", "charge": 5, "energy_eV": -5.92, "by_charge_with_fermi_level_at_valence_band_top_eV": {"+5": -14.46}}, "rev-vdW-DF2": {"program": "VASP, shifted towards our DFT code", "charge": 5, "energy_eV": -4.17}, "agreement": {"on_the_sign": "they agree", "spread_eV": 1.75, "spread_as_percent_of_the_mean_size": 35}}, "explaining_quantities": {"about": "These are for the first supercell, and the charges that came out stable, except those whose energy is only an estimate. Each functional relaxes from the last one's structure, and stops once it's predicted to gain under 8 meV more (16 in r²SCAN, after its first step), so distances may be a few hundredths of an Å off its own minimum, or still the last one's. One k-point can split bonds that should be equal, by as much as 6% for a soft centre in a narrow gap, and so a splitting of that size doesn't show a real distortion. A guest's move off its site may be false too. Orbitals are Kohn–Sham ones at the supercell's one k-point, which misses the band edges, and count from that functional's own valence-band top with no correction for the cell's charge, so they aren't transition levels. The nearest atoms needn't all be bonded.", "host_band_edges_on_r²SCAN's_structure_with_the_mean_potentials_aligned": {"r²SCAN": {"valence_band_top_eV": 0.0, "conduction_band_bottom_eV": 2.19}, "HSE06": {"valence_band_top_eV": -0.63, "conduction_band_bottom_eV": 2.75}}, "r²SCAN": {"moments_and_shares": "within VASP's atomic spheres", "by_charge": {"+5": {"nearest_atoms_Å": {"O": [1.52, 1.53, 1.53, 1.59]}, "largest_move_of_a_host_atom_Å": 1.88, "the_cell's_moment_μB": 0, "highest_filled_orbital": {"eV": -0.24, "percent_on_the_guest": 0}, "lowest_empty_orbital": {"eV": 2.49, "percent_on_the_guest": 0}}, "+3": {"nearest_atoms_Å": {"O": [1.57, 1.58, 1.58], "Ti": [2.39]}, "largest_move_of_a_host_atom_Å": 1.72, "the_cell's_moment_μB": 0, "highest_filled_orbital": {"eV": 0.87, "percent_on_the_guest": 19}, "lowest_empty_orbital": {"eV": 2.47, "percent_on_the_guest": 0}}}}, "HSE06": {"moments_and_shares": "Hirshfeld's and Voronoi's, in our DFT code", "by_charge": {"+5": {"is_settled": false, "nearest_atoms_Å": {"O": [1.53, 1.53, 1.54, 1.59]}, "largest_move_of_a_host_atom_Å": 1.87, "the_cell's_moment_μB": 0, "highest_filled_orbital": {"eV": -0.25, "percent_on_the_guest": 0}, "lowest_empty_orbital": {"eV": 3.74, "percent_on_the_guest": 0}}, "+3": {"is_settled": false, "nearest_atoms_Å": {"O": [1.57, 1.57, 1.58], "Ti": [2.37]}, "largest_move_of_a_host_atom_Å": 1.69, "the_cell's_moment_μB": 0, "highest_filled_orbital": {"eV": 1.14, "percent_on_the_guest": 27}, "lowest_empty_orbital": {"eV": 3.71, "percent_on_the_guest": 0}}}}, "DD-RSH-CAM": {"moments_and_shares": "Hirshfeld's and Voronoi's, in our DFT code", "by_charge": {"+5": {"is_settled": false, "nearest_atoms_Å": {"O": [1.52, 1.53, 1.53, 1.58]}, "largest_move_of_a_host_atom_Å": 1.87, "the_cell's_moment_μB": 0, "highest_filled_orbital": {"eV": -0.26, "percent_on_the_guest": 0}, "lowest_empty_orbital": {"eV": 4.43, "percent_on_the_guest": 0}}, "+4": {"is_settled": false, "nearest_atoms_Å": {"O": [1.52, 1.52, 1.53, 1.58]}, "largest_move_of_a_host_atom_Å": 1.88, "the_cell's_moment_μB": 1, "moment_on_the_guest_μB": 0.0, "highest_filled_orbital": {"eV": 1.84, "percent_on_the_guest": 0}, "lowest_empty_orbital": {"eV": 4.34, "percent_on_the_guest": 0}}, "+3": {"is_settled": false, "nearest_atoms_Å": {"O": [1.56, 1.57, 1.57], "Ti": [2.37]}, "largest_move_of_a_host_atom_Å": 1.66, "the_cell's_moment_μB": 0, "highest_filled_orbital": {"eV": 1.28, "percent_on_the_guest": 29}, "lowest_empty_orbital": {"eV": 4.39, "percent_on_the_guest": 0}}}}}, "structure": {"host": {"relaxed_in": "r²SCAN", "relaxed_by": "our DFT code", "cell": {"a": 4.596, "c": 2.953}, "sites": [["Ti", "2a", 0, 0, 0], ["O", "4f", 0.3046, 0.3046, 0]], "starting_structure": "a measured one from the Crystallography Open Database"}, "defect_in_r²SCAN": {"supercell_vectors_Å": [[9.193, 0.0, -2.953], [0.0, 4.596, -8.859], [4.596, 9.193, 0.0]], "the_16_nearest_atoms_from_the_guest_by_charge_Å": {"+5": [["O", 0.01, 1.52, -0.01], ["O", 0.59, -0.52, 1.31], ["O", 0.59, -0.52, -1.31], ["O", -1.38, -0.79, 0.01], ["Ti", -0.73, -2.22, 1.56], ["Ti", -0.79, -2.2, -1.56], ["O", 0.15, -2.89, -0.01], ["O", -2.17, 1.26, 1.47], ["O", -2.19, 1.27, -1.46], ["O", 2.92, -1.27, 0.0], ["Ti", -0.79, 2.73, 1.55], ["Ti", -0.87, 2.7, -1.56], ["O", 2.64, 1.25, -1.46], ["O", 2.64, 1.26, 1.47], ["Ti", -3.26, 0.49, 0.03], ["Ti", 1.63, 0.41, -2.9]], "+3": [["O", -0.81, 1.34, -0.01], ["O", -0.39, -0.75, 1.33], ["O", -0.39, -0.75, -1.34], ["Ti", 2.39, 0.14, -0.01], ["O", 1.77, 0.95, -1.62], ["O", 1.78, 0.95, 1.61], ["O", 2.03, -1.64, -0.01], ["O", -2.65, -1.43, 0.02], ["Ti", 0.73, 0.06, -2.97], ["Ti", 0.74, 0.07, 2.98], ["O", -0.73, -3.14, -0.01], ["Ti", -1.74, -2.35, 1.45], ["Ti", -1.78, -2.32, -1.44], ["Ti", -1.7, 2.4, 1.52], ["O", -0.73, 1.44, 2.93], ["Ti", -1.76, 2.37, -1.56]]}}}, "notes": {"on all the methods": ["Charges from +5 to −3 were calculated, in a supercell of 78 atoms whose images lie 9.7 Å apart. There, at one mean-value k-point, away from Γ, VASP relaxed 44 defect structures with PBEsol, and then, with r²SCAN, the best at each charge that the defect held. A relaxation stops, often at its first step in the second functional, once it is predicted to gain under 4 meV more in the first or 8 meV in the second (16 after its first step), and that gain is counted. One that runs out of steps may have up to 50 meV left. The size correction (after Kumagai and Oba) uses a static permittivity of over 200. Of the structures in PBEsol, 12 began from random places, at a charge of +5. Where PBEsol left other forms near the best there, the lowest few were relaxed in r²SCAN too. Last, one in PBEsol began from the best structure of a nearby charge. That stage, with its finds carried to nearby charges, lowered the first supercell's own state by 0.32 eV at +5. After all that, one more structure was supplied, since other runs of ours suggested a lower state or a further stable charge. At +3 there was one that we had reached by relaxations, at this charge or others, from a structure that our searches by DFT had found for another guest in this crystal. That one was relaxed in r²SCAN in the first supercell and, if it was sound there, in the larger one, which decides. That lowered r²SCAN's own state by 2.66 eV at +3. Each form that we had reached so was also tried in PBEsol at any nearby charge where it seemed promising, and only the best were supplied.", "But for what was supplied, only its likeliest places and some random ones were calculated, so a lower one may have been missed.", "A guest that takes a host atom's site, and leaves that atom between the others, can count as this defect too, but the search often misses such forms. The values aren't compared with those of the two as separate defects, which may cost less.", "Only the nearest neighbours are listed, so longer bonds may be left out.", "Every value leaves out spin–orbit coupling, which in r²SCAN hardly changes the host's gap.", "The host was relaxed with its symmetry kept. On a coarser k-mesh that both codes took, VASP's gap with the supercell's PAW files differs from our DFT code's in HSE06 by −0.077 eV (−2.3%), and in DD-RSH-CAM by −0.083 eV (−2.1%). The conduction-band bottom is set by our DFT code's gap, so depths below it from VASP's cells would change by as much against VASP's own.", "DD-RSH-CAM's share of exact exchange comes from the electronic permittivity in r²SCAN, and wasn't made self-consistent. Fitted to the screening in the random-phase approximation on r²SCAN's bands, its inverse range is 1.44 Å⁻¹.", "The search can still miss a lower structure. In 91 settled defects of a random sample, twelve further random starting structures at each charge that they held lowered the least energy at some Fermi level by over 0.1 eV in 11, in r²SCAN's first supercell. The median of those falls was 0.4 eV (17% of the gap), and the largest 1.9 eV. Counting unstable charges too, 27 of 424 states fell by over 0.1 eV. This record's values include no such further random structures.", "At a charge of +5, the stage with random starts replaced the search's earlier state, for a gain of under 0.5 eV. That earlier state didn't go on to any larger supercell or hybrid, where it could be the lower. ", "To scale any error here, 0.1 eV is 3% of this crystal's gap in HSE06. The tests and other runs of ours that the methods' notes cite mostly used earlier builds of the programs."], "on r²SCAN": ["Aligned by the mean electrostatic potential, HSE06's valence-band top lies 0.63 eV below r²SCAN's, and its conduction-band bottom 0.56 eV above r²SCAN's, whose gap is 2.19 eV with the supercell's settings. Unless it is said below, a deep level stays put while those edges move, so its depth changes by that edge's shift.", "With r²SCAN, VASP also relaxed the states that are stable or nearly so in a larger supercell, of 192 atoms whose images lie 13.0 Å apart, and corrected them likewise. That changed their energies by +0.49 eV at +5, +0.47 eV at +4 with the electron trapped and +0.24 eV at +3. The results include those changes, while the structures and the relaxation that follows a capture are the first cell's. Any other charge takes the change of the nearest one that was repeated without a trapped carrier. Counting from the valence-band top, the first cell alone gave (+5/+4) at 3.21 eV; (+4/+3) at 3.25 eV; (+3/+2) not settled; (+2/+1) not settled; (+1/0) not settled. A still larger cell might move (+5/+3) and the formation energy by up to as much again, either way.", "The level (+5/+3) takes more than one electron at once, but there the charge +4 lies 0.08 eV higher with its electron self-trapped (and its self-interaction taken out), so near that a negative U isn't shown. The level (+3/+2) isn't settled: at a charge of +2, its electron might trap itself in so polar a crystal, and no distortion that would trap it was calculated. It isn't known whether the defect can turn negative.", "At a charge of +3, it has 3 O at 1.57 Å, and one Ti atom has moved 1.7 Å away from it. At a charge of +5, it has 4 O at 1.52 to 1.59 Å, and one Ti atom has moved 1.9 Å away from it.", "The following capture's numbers are only for information, and aren't settled, since one of its two states is never stable. At a charge of +4 the defect can capture a hole from the valence-band top, which frees 3.18 eV. The atoms then move, by 1.2 amu^½ Å in mass-weighted distance, and give 0.71 eV to phonons, so the emission peaks at 2.47 eV. Of that relaxation, 0.32 eV is the correction for the cell's size, mostly for the ions' polarisation beyond it. The motion and its forces are only those within the cell. By the forces that set off that motion, the phonons' mean energy is 83 meV, and so the Huang–Rhys factor is 8.6. That makes the band 0.57 eV wide at half its height in the cold, and 0.59 eV at 300 K. The two states' parabolas cross 2.2 eV up, which is the classical barrier to capture without light. Any error in HSE06's gap passes into these energies. This capture is at the level (+5/+4), 3.18 eV above the valence-band top and 0.20 eV below the conduction-band bottom. That isn't among the levels above, since the state at a charge of +4 misses being stable by 0.08 eV where it comes nearest. In that state the electron traps itself. 57% of its orbital is on one Ti, with 23% in all on two more Ti nearby. The first Ti's 6 bonds to O, of 1.92 to 2.00 Å, change by between −0.01 and +0.09 Å.", "At a charge of +5 the correction for the cell's size is 1.0 eV. It takes the charge as a point, and hasn't been tested here at so high a charge, so what rests on that state is less sure than usual.", "These further numbers aren't settled. With a calculated band mass of 0.9 free-electron masses, a hydrogen-like model would bind the electron at a charge of +2 by under 0.01 eV.", "Whether a charge more negative than +2 is stable isn't known, since that turns on an energy that this method can't give.", "These numbers aren't settled, and are only for information. With the Fermi level at the valence-band top, the formation energy came out at −3.80 eV or less at a charge of +2, −0.43 eV or less at +1 and 2.95 eV or less at 0. A bound isn't a run's energy, but that of the next charge with a weakly bound carrier added.", "With the Fermi level at the valence-band top, the formation energy is −10.20 eV at a charge of +4. By these runs that charge is never stable.", "With the Fermi level less than 2.68 eV above the valence-band top its energy is below zero, so it would form until it had pushed the Fermi level back.", "The level (+5/+3) lies inside r²SCAN's own conduction band, and would leave the gap if it moved with that edge to HSE06's. In such a compound of Ti, HSE06's gap may be too wide as well as too narrow, and the levels' depths err with it. The edges' error also passes into the formation energies of charged states, and of those with a shallow or localised carrier.", "The chemical potentials rest on energies at 0 K in r²SCAN, by our DFT code, of the elements, the host and any competing phases, each relaxed within its symmetry and searched for lower magnetic states in small cells. Those phases were picked from lists of known and predicted crystals by earlier calculations and learned potentials' estimates, so one may have been missed. Unmeasured cells that seem to be only the host with a little of the guest weren't counted."], "on HSE06": ["Our DFT code then relaxed the perfect cell and four of the defect's structures in HSE06, on the same lattice. The perfect cell's atoms moved by up to 0.02 Å, which gained 0.06 eV, and the defect's structures were given the same moves beforehand. The valence-band top and the gap of 3.42 eV are HSE06's by our DFT code for the crystal's own cell, whose atoms were relaxed likewise, but on a k-mesh and with its symmetry kept. That widened the gap by 0.04 eV.", "At each structure's end our DFT code searched for a lower electronic state, with the net spin free. The atoms were held in that search, so it can miss a state that is lower only once they have moved. For the states that count it found none more than 0.03 eV lower.", "Last, this hybrid relaxed the defect straight from each supplied structure. At +3 that gave the state that counts, whose gain on relaxing is from there.", "With r²SCAN, VASP also relaxed the states that are stable or nearly so in a larger supercell, of 192 atoms whose images lie 13.0 Å apart, and corrected them likewise. That changed their energies by +0.49 eV at +5, +0.47 eV at +4 and +0.24 eV at +3. HSE06 wasn't run in that cell, and its energies at those charges are given the same changes. A still larger cell might move a level by up to as much again, either way. Any other charge takes the change of the nearest one that was repeated without a trapped carrier. Where its own electron is spread and not trapped, that state takes the change of the one without it.", "As the Fermi level rises through the gap, the defect's charge seems to go from +5 to +4, then +3, then +2, then +1, then 0. (+5/+4) is shallow: no deeper state of its electron was found, and a hydrogen-like model with a calculated band mass of 0.9 free-electron masses binds it by roughly 0.025 eV. (+4/+3) lies 3.40 eV above the valence-band top and 0.02 eV below the conduction-band bottom. (+3/+2) isn't settled: at a charge of +2, its electron might trap itself in so polar a crystal, and no distortion that would trap it was calculated. (+2/+1) isn't settled: at a charge of +2, its electron might trap itself in so polar a crystal, and no distortion that would trap it was calculated. (+1/0) isn't settled: at a charge of +1, a further electron may well be held like the one before it, but this method can't show by how much. It isn't known whether the defect can turn negative.", "Counting from the valence-band top, the study from r²SCAN's energies, in HSE06's gap of 3.38 eV on r²SCAN's structure, has (+5/+3) at 3.10 eV; (+3/+2) not settled; (+2/+1) not settled; (+1/0) not settled. Not all of that study's levels are settled.", "At a charge of +3, it has 3 O at 1.57 Å, and one Ti atom has moved 1.7 Å away from it. At a charge of +5, it has 4 O at 1.53 to 1.59 Å, and one Ti atom has moved 1.9 Å away from it.", "The defect's own relaxation in HSE06 gained 0.12 eV at +5, 0.14 eV at +4 and 0.12 eV at +3.", "At a charge of +5 the correction for the cell's size is −0.5 eV. It takes the charge as a point, and hasn't been tested here at so high a charge, so what rests on that state is less sure than usual.", "A shallow level's depth isn't the hybrid's own, since the model takes the mass and permittivity that the study in r²SCAN used. In such a compound of Ti, HSE06's gap may be too wide as well as too narrow, and the levels' depths err with it."], "on DD-RSH-CAM": ["Our DFT code then relaxed the perfect cell and four of the defect's structures in DD-RSH-CAM, on the same lattice. The perfect cell's atoms moved by up to 0.02 Å, which gained 0.12 eV, and the defect's structures were given the same moves beforehand. The valence-band top and the gap of 4.12 eV are DD-RSH-CAM's by our DFT code for the crystal's own cell, whose atoms were relaxed likewise, but on a k-mesh and with its symmetry kept. That widened the gap by 0.07 eV. DD-RSH-CAM's share of exact exchange falls from 100% at short range to 14% at long range, which is the inverse of the crystal's electronic permittivity, and is half way between at 0.3 Å. Where a band edge is made of d levels whose shell isn't full, DD-RSH-CAM's gap can be far too wide: by 1 to 3 eV in the monoxides from MnO to NiO (Liu et al., 2020, J. Phys.: Condens. Matter 32, 015502). In our tests it is 0.7 eV too wide in TiO₂, whose shell is empty, and in LiCoO₂, whose cobalt has no moment, it is 6.5 eV where HSE06 gives 4.2.", "At each structure's end our DFT code searched for a lower electronic state, with the net spin free. The atoms were held in that search, so it can miss a state that is lower only once they have moved. For the states that count it found none more than 0.03 eV lower.", "Last, this hybrid relaxed the defect straight from each supplied structure. At +3 that gave the state that counts, whose gain on relaxing is from there.", "With r²SCAN, VASP also relaxed the states that are stable or nearly so in a larger supercell, of 192 atoms whose images lie 13.0 Å apart, and corrected them likewise. That changed their energies by +0.49 eV at +5, +0.47 eV at +4 and +0.24 eV at +3. DD-RSH-CAM wasn't run in that cell, and its energies at those charges are given the same changes. A still larger cell might move a level by up to as much again, either way. Any other charge takes the change of the nearest one that was repeated without a trapped carrier. Where its own electron is spread and not trapped, that state takes the change of the one without it.", "As the Fermi level rises through the gap, the defect's charge seems to go from +5 to +4, then +3, then +2, then +1, then 0. (+5/+4) lies 3.80 eV above the valence-band top and 0.32 eV below the conduction-band bottom. (+4/+3) lies 3.80 eV above the valence-band top and 0.32 eV below the conduction-band bottom. (+3/+2) isn't settled: at a charge of +2, its electron might trap itself in so polar a crystal, and no distortion that would trap it was calculated. (+2/+1) isn't settled: at a charge of +2, its electron might trap itself in so polar a crystal, and no distortion that would trap it was calculated. (+1/0) isn't settled: at a charge of +1, a further electron may well be held like the one before it, but this method can't show by how much. It isn't known whether the defect can turn negative.", "Counting from the valence-band top, the study from r²SCAN's energies, in HSE06's gap of 3.4 eV, has (+5/+3) at 3.10 eV; (+3/+2) not settled; (+2/+1) not settled; (+1/0) not settled. That puts (+5/+3) 0.27 eV below HSE06's conduction-band bottom. Not all of that study's levels are settled.", "At a charge of +3, it has 3 O at 1.56 Å, and one Ti atom has moved 1.7 Å away from it. At a charge of +4, with one unpaired electron and 80% of the atoms' spin on one Ti, it has 4 O at 1.52 to 1.58 Å, and one Ti atom has moved 1.9 Å away from it. At a charge of +5, it has 4 O at 1.52 to 1.58 Å, and one Ti atom has moved 1.9 Å away from it.", "The defect's own relaxation in DD-RSH-CAM gained 0.17 eV at +5, 0.29 eV at +4 and 0.18 eV at +3.", "At a charge of +4 the defect can capture a hole from the valence-band top, which frees 3.80 eV. Of that relaxation, 0.62 eV is the correction for the cell's size, mostly for the ions' polarisation beyond it. The motion and its forces are only those within the cell. By the forces that set off that motion, the phonons' mean energy is 83 meV, and so the Huang–Rhys factor is 17. That makes the band 0.81 eV wide at half its height in the cold, and 0.84 eV at 300 K. The two states' parabolas cross 1.0 eV up, which is the classical barrier to capture without light. Any error in DD-RSH-CAM's gap passes into these energies. Stiff modes rule the phonons' mean energy, so the Huang–Rhys factor is a lower bound. This hybrid's light, as it's calculated here, wasn't checked against measurement.", "At a charge of +5 the correction for the cell's size is −0.5 eV. It takes the charge as a point, and hasn't been tested here at so high a charge, so what rests on that state is less sure than usual.", "The charge +4 is stable by only 0.01 eV, which is within this method's error, so it may not be stable at all."]}, "run_times": ["HSE06 single point, with a search for lower states, in our DFT code (78 atoms): 280 s on 8 vCPUs (AMD EPYC).", "HSE06 relaxation, with a search for lower states, in our DFT code, 4 runs (78 to 79 atoms): 139 to 1,631 s each on 8 vCPUs (AMD EPYC, Intel Xeon).", "HSE06 band edges of the host in our DFT code (6 atoms): 11 s on 16 vCPUs (AMD EPYC).", "HSE06 relaxation of the host's own cell in our DFT code (6 atoms): 34 s on 8 vCPUs (Intel Xeon).", "HSE06 band edges of the host in our DFT code (6 atoms): 11 s on 8 vCPUs (AMD EPYC).", "DD-RSH-CAM single point, with a search for lower states, in our DFT code, 2 runs (78 to 79 atoms): 308 to 417 s each on 8 vCPUs (AMD EPYC).", "DD-RSH-CAM relaxation, with a search for lower states, in our DFT code, 4 runs (78 to 79 atoms): 310 to 2,567 s each on 8 vCPUs (AMD EPYC, Intel Xeon).", "DD-RSH-CAM band edges of the host in our DFT code (6 atoms): 13 s on 16 vCPUs (AMD EPYC).", "DD-RSH-CAM relaxation of the host's own cell in our DFT code (6 atoms): 21 s on 8 vCPUs (AMD EPYC).", "DD-RSH-CAM band edges of the host in our DFT code (6 atoms): 43 s on 8 vCPUs (Intel Xeon).", "HSE06 relaxation, with a search for lower states, in our DFT code (79 atoms): 21 s on one H100.", "DD-RSH-CAM relaxation, with a search for lower states, in our DFT code (79 atoms): 31 s on one H100.", "HSE06 single point of a reference in our DFT code (4 atoms): 20 s on 8 vCPUs (AMD EPYC).", "r²SCAN single point, with a search for lower states, in our DFT code, 3 runs (78 to 79 atoms): 34 to 50 s each on 8 vCPUs (AMD EPYC).", "r²SCAN single point of a reference in our DFT code (4 atoms): 3 s on 8 vCPUs (AMD EPYC)."]}